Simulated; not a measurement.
{"formula": "CaPdAuGa2", "space_group": "I-4m2", "property": "Bader charges", "method": {"name": "r²SCAN, with Bader's analysis of the density", "program": "our DFT code", "known_error": "In our tests on over 100 crystals, our DFT code's and VASP's mean charges of an element differed by 0.01 e in the median, and by about 0.3 e at most, in perchlorates, where our DFT code's match a calculation with all the electrons."}, "notes": ["A Bader charge is not an oxidation state: in a salt it's usually smaller, and in an alloy it also counts how the atoms share the space.", "Our own script averages the atoms' charges, and gives any maximum of the density on a bond between two like atoms of a non-metal or metalloid to those atoms.", "Electrons between the atoms, as in an electride, count as an atom's unless the density has a maximum there.", "The values leave out spin–orbit coupling."], "values": {"mean_charges_e": {"Ca": 1.47, "Pd": -0.73, "Au": -1.0, "Ga": 0.13}, "mean_basin_volumes_Å3": {"Ca": 14.4, "Pd": 22.4, "Au": 25.5, "Ga": 17.9}}, "structure": {"cell": {"a": 4.426, "c": 10.028}, "sites": [["Ca", "2a", 0, 0, 0], ["Pd", "2c", 0, 0.5, 0.25], ["Au", "2d", 0, 0.5, 0.75], ["Ga", "4e", 0, 0, 0.3745]], "relaxed_in": "r²SCAN", "starting_structure": "a calculated one from the Alexandria database"}, "ground_state": {"method": "r²SCAN", "program": "our DFT code", "energy_above_hull_meV_per_atom": 68, "magnetic_order": "none"}, "run_times": {"this_property": ["Our DFT code, r²SCAN single point with Bader charges (5 atoms, 864 k-points): 35 s on 4 vCPUs (Intel Xeon)."]}}